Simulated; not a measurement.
{"formula": "LiTlZrBr6", "space_group": "P-31c", "property": "effective masses", "method": {"name": "r²SCAN+rVV10 without spin–orbit coupling or phonons, as the bare bands' conductivity masses, averaged over each edge's carriers at 300 K", "program": "The DFT code and BoltzTraP2 26.3.1", "known_error": "In our tests against HSE06 with spin–orbit coupling, r²SCAN's mean masses were 8% off for the electrons of 12 semiconductors and 13% off for the holes of nine, which were mostly too light."}, "notes": ["A carrier's mass is the harmonic mean over directions.", "The distance to the next band is the least at one k-point, among the states within 0.1 eV of the edge.", "Spin–orbit coupling on its heavy atoms can change the masses markedly.", "The remaining notes are on the crystal's structure and ground state.", "The gap of a halide in r²SCAN+rVV10 is typically 25 to 35% too narrow, by our tests."], "values": {"electron_mass_mₑ": 1.5, "electron_masses_by_direction_mₑ": {"in the ab plane": 1.7, "along c": 1.2}, "electron_density_of_states_mass_mₑ": 2.8, "effective_density_of_conduction_states_at_300_K_per_cm3": 1.2e+20, "conduction_bottom_at": "M", "distance_to_the_next_conduction_band_eV": 0.1, "hole_mass_mₑ": 0.79, "hole_masses_by_direction_mₑ": {"in the ab plane": 0.88, "along c": 0.66}, "hole_density_of_states_mass_mₑ": 0.75, "effective_density_of_valence_states_at_300_K_per_cm3": 1.6e+19, "valence_top_at": "Γ", "distance_to_the_next_valence_band_eV": 0.5}, "structure": {"cell": {"a": 6.957, "c": 13.778}, "sites": [["Li", "2c", "1/3", "2/3", 0.25], ["Tl", "2b", 0, 0, 0], ["Zr", "2d", "2/3", "1/3", 0.25], ["Br", "12i", 0.0083, 0.3797, 0.6385]], "relaxed_in": "r²SCAN+rVV10", "starting_structure": "a calculated one from the Alexandria database"}, "ground_state": {"method": "r²SCAN+rVV10", "program": "dft", "energy_above_hull_meV_per_atom": 41, "magnetic_order": "none"}, "run_times": {"this_property": ["r²SCAN+rVV10 single point with band energies, 6 runs (18 atoms, 32 k-points): from 3 s (bands at 17 k-points) to 35 s (bands at 320 k-points) on 16 vCPUs, summing to 1.7 min.", "BoltzTraP2, band interpolation and Boltzmann transport (18 atoms, 8 bands, 421 irreducible k-points): 13 s on 4 vCPUs (Intel Xeon).", "Together these used 28 vCPU-minutes."]}}